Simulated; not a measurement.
{"formula": "Cr2FeC2", "space_group": "Cmcm", "property": "orbital make-up of the electronic states", "method": {"name": "r²SCAN, with Löwdin's projections of the states", "program": "our DFT code", "known_error": "In our tests on 61 crystals, our DFT code and VASP agreed within 0.05 eV on a centre and 1 point on a share nine times in ten, but another choice of orbitals often changes a share by 10 to 60% of itself, and typically moves a centre by 0.1 eV, or by 0.3 for an early metal's d and 0.7 for a metal's p."}, "notes": ["Our DFT code projects the states on free atoms' orbitals, made orthogonal by Löwdin's method, and our own script averages over energy, so counts and shares are approximate.", "A shell's centre is the mean energy of the middle 80% of its filled states, over all its element's atoms, and its marks are the means around their 10% and 90% points. Its count includes its share of the bonds, so a formally empty shell has one too.", "Energies are from the Fermi level, and states are counted down to −12 eV, or −17 for Cr 3d and C 2p. A shell may have gaps between its marks, so its centre is a mean and needn't be a level. Weight in a distant band can pull a mark far out, and the centre too.", "Densities of states are of both spins, and are converged to about 5%, except beside narrow peaks and in dips. Those at the Fermi level are averaged over about 0.1 eV, so beside a steep edge they take in its tail.", "The rest of the states lies in shells that aren't named, such as most elements' outer s, or in no orbital, as between the atoms. Most metals' empty p shells aren't projected on, so their neighbours' counts and shares take in part of that weight.", "The remaining notes are on the crystal's structure and ground state.", "r²SCAN puts the magnetic metals Cr, Fe and Co too low in energy beside many of their compounds, so one that has been made can seem unstable, most of all where that element is among its competing phases.", "r²SCAN can give a metal moments that are too large, or that the real one lacks, and can choose the wrong order."], "values": {"filled_shells": {"Cr 3d": {"electrons_per_atom": 5.1, "centre_eV": -2.81, "lower_mark_eV": -7.2, "upper_mark_eV": -0.5}, "Fe 3d": {"electrons_per_atom": 6.6, "centre_eV": -3.03, "lower_mark_eV": -5.8, "upper_mark_eV": -0.7}, "C 2p": {"electrons_per_atom": 3.3, "centre_eV": -5.16, "lower_mark_eV": -7.1, "upper_mark_eV": -2.6}}, "states_at_the_fermi_level_per_eV_per_atom": 0.58, "mean_states_per_eV_per_atom_in_ranges_from_the_fermi_level": {"−1.5 to 0 eV": 0.7, "−0.3 to 0 eV": 0.63, "0 to 0.3 eV": 0.52, "0 to 1.5 eV": 0.69}, "shares_at_the_fermi_level_percent": {"Cr 3d": 56, "Fe 3d": 33, "C 2p": 7, "the rest": 3}, "states_at_the_fermi_level_per_eV_per_atom_of_its_element": {"Cr 3d": 0.81, "Fe 3d": 0.96, "C 2p": 0.1}}, "structure": {"cell": {"a": 2.778, "b": 9.083, "c": 7.133}, "sites": [["Cr", "8f", 0, 0.3582, 0.0725], ["Fe", "4c", 0, 0.0969, 0.25], ["C", "4a", 0, 0, 0], ["C", "4c", 0, 0.7483, 0.25]], "relaxed_in": "r²SCAN", "starting_structure": "a calculated one from the Alexandria database"}, "ground_state": {"method": "r²SCAN", "program": "our DFT code", "energy_above_hull_meV_per_atom": 149, "magnetic_order": "antiferromagnetic"}, "notes_on_the_results": {"notes": ["Within 1.5 eV of the Fermi level the density of states, per eV and atom and averaged over about 0.1 eV, is highest (0.92) at −1.15 eV. Within 1.5 eV of the Fermi level it is lowest (0.46) at +0.30 eV."]}, "run_times": {"this_property": ["Our DFT code, r²SCAN single point with density of states (20 atoms, 260 k-points, 1,728-point k-mesh for the density of states, spin-polarised): 88 s on 16 vCPUs (AMD EPYC)."]}}